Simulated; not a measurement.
{"formula": "Na3Tl3SnCl8", "space_group": "R-3m", "property": "Bader charges", "method": {"name": "r²SCAN+rVV10, with Bader's analysis of the density", "program": "our DFT code", "known_error": "In our tests on over 100 crystals, our DFT code's and VASP's mean charges of an element differed by 0.01 e in the median, and by about 0.3 e at most, in perchlorates, where our DFT code's match a calculation with all the electrons."}, "notes": ["A Bader charge is not an oxidation state: in a salt it's usually smaller, and in an alloy it also counts how the atoms share the space.", "Our own script averages the atoms' charges, and gives any maximum of the density on a bond between two like atoms of a non-metal or metalloid to those atoms.", "The values leave out spin–orbit coupling.", "The remaining notes are on the crystal's structure and ground state.", "Without spin–orbit coupling, the gap in r²SCAN+rVV10 of a halide of Tl or Pb is typically about 10% too narrow.", "With spin–orbit coupling a gap in r²SCAN+rVV10 is usually too narrow, so it needn't be nearer the real one than the gap without."], "structure": {"cell": {"a": 8.167, "c": 22.001}, "sites": [["Na", "9d", 0.5, 0, 0.5], ["Tl", "9e", 0.5, 0, 0], ["Sn", "3b", 0, 0, 0.5], ["Cl", "6c", 0, 0, 0.2364], ["Cl", "18h", 0.1688, 0.8312, 0.5704]], "relaxed_in": "r²SCAN+rVV10", "starting_structure": "a calculated one from the Alexandria database"}, "values": {"mean_charges_e": {"Na": 0.88, "Tl": 0.73, "Sn": 1.31, "Cl": -0.77}, "mean_basin_volumes_Å3": {"Na": 9.3, "Tl": 31.5, "Sn": 22.0, "Cl": 33.5}}, "ground_state": {"method": "r²SCAN+rVV10", "program": "our DFT code", "energy_above_hull_meV_per_atom": 52, "magnetic_order": "none"}, "notes_on_the_results": {"notes": ["The basins leave out 3% of the cell, where the density is under 0.001 electrons per bohr³."]}, "run_times": {"this_property": ["Our DFT code, r²SCAN+rVV10 single point with Bader charges (15 atoms, 98 k-points): 26 s on 4 vCPUs (AMD EPYC)."]}}